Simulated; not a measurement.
{"formula": "TlGaTe2", "space_group": "I4/mcm", "property": "relaxed structure and ground state", "method": {"name": "RPBE", "program": "dft", "in_general": "The crystal is relaxed with density functional theory in a plane-wave PAW code, using RPBE, a GGA functional, with spin. DFT starts from a learned potential's guess (PET-MAD or PET-OMat) where that lies near the starting structure, and from the starting structure too where the guess goes far. A few collinear magnetic orders are tried wherever a moment survives, and the relaxation keeps the starting symmetry unless such an order lowers it. All this is at 0 K, for perfectly ordered crystals, without zero-point energy, spin–orbit coupling, a Hubbard U or long-range dispersion forces.", "caveats": ["Spin–orbit coupling, which is left out, may narrow or close this gap. In our tests on 202 insulators with thallium, pooled over methods from PBE and r²SCAN to hybrids and G₀W₀, it took 0.15 eV off the gap in the median, and up to 1.0."]}, "structure": {"cell": {"a": 8.923, "c": 7.062}, "sites": [["Tl", "4a", 0, 0, 0.25], ["Ga", "4b", 0, 0.5, 0.25], ["Te", "8h", 0.1623, 0.6623, 0]], "relaxed_in": "RPBE", "starting_structure": "a measured one from the Crystallography Open Database", "before_relaxation": {"space_group": "I4/mcm", "cell": {"a": 8.429, "c": 6.865}, "sites": [["Tl", "4a", 0, 0, 0.25], ["Ga", "4b", 0, 0.5, 0.25], ["Te", "8h", 0.17, 0.67, 0]]}}, "values": {"volume_Å3_per_atom": 35.14, "density_g_per_cm3": 6.25, "formation_energy_eV_per_atom": -0.389, "band_gap_eV": 0.82, "least_direct_gap_eV": 0.82, "magnetic_order": "none"}, "measured": ["Measured at an unlisted temperature: a = 8.429 Å and c = 6.865 Å (Müller et al., Zeitschrift für anorganische und allgemeine Chemie 398, 207, 1973; COD 1527851). The relaxed volume is 15.3% larger. In the measured cell, the relaxed fractional coordinates put every atom within 0.10 Å of its measured place."], "notes_on_the_results": {"notes": ["Relaxed TlGaTe₂: space group I4/mcm, 8 atoms in the primitive cell, 35.14 Å³ per atom, 6.25 g/cm³", "Neighbours: Tl has 2 Tl at 3.53 Å (180° apart). Ga has 4 Te at 2.70 Å [GaTe₄ tetrahedron, angles 98 to 115°]. Te has 2 Ga at 2.70 Å (82° apart). The shortest Ga–Ga distance is 3.53 Å.", "The strongest bonds, judged by their lengths, form chains, and the shortest contact between those is Tl–Te at 3.78 Å.", "Formation energy: −0.389 eV per atom, from hcp Tl (space group P6_3/mmc), α-Ga (space group Cmce) and trigonal Te (space group P3_121).", "Magnetism: no moments survive from a start with parallel spins.", "Band gap (RPBE): 0.82 eV, direct, at the zone-boundary point k = (1, 0, 0). Spin–orbit coupling, which is left out, may narrow or close this gap. In our tests on 202 insulators with thallium, pooled over methods from PBE and r²SCAN to hybrids and G₀W₀, it took 0.15 eV off the gap in the median, and up to 1.0. Here k is in the reciprocal axes of the conventional cell."]}, "run_times": {"this_calculation": ["RPBE single point (8 atoms, 32 k-points, spin-polarised): 5 s on 4 vCPUs (AMD EPYC).", "RPBE relaxation, 2 runs (8 atoms): 10 s (96 k-points, 6 steps) and 10 s (192 k-points, 4 steps) on 4 vCPUs (AMD EPYC).", "RPBE single point with band energies, 2 runs (8 atoms, 96 k-points): 6 s (bands at 16 k-points) and 8 s (bands at 59 k-points) on 4 vCPUs (AMD EPYC).", "Together these used 2.6 vCPU-minutes."]}}